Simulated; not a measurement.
{"formula": "InVSe2", "space_group": "Cm", "property": "refractive index and optical absorption", "method": {"name": "r²SCAN+rVV10 by independent particles, moved to HSE06's gap, without excitons, local fields, phonons or spin–orbit coupling", "program": "dft", "known_error": "We have no test on magnets, and in our tests on 54 other crystals with direct gaps over 1.2 eV, it missed the refractive index measured below the gap by 3% on average."}, "notes": ["In a magnet one shift for all transitions is crude, and those within an ion's own shell, which colour many such crystals, are missing. Local fields would lower the index and the absorption most for light polarised perpendicular to its layers. In our tests on four layered semiconductors, that index less the one within the layers was 0.2 to 0.6 too high, so a large birefringence may be half the real one, and a small one many times too small or of the wrong sign.", "Spin–orbit coupling, which is left out, may change the gap and this spectrum.", "HSE06 can open a false gap in a magnetic chalcogenide, pnictide or intermetallic compound of V, Cr, Fe, Co or Ni that is really a metal, or make a real gap far too wide: in one of our tests three times the measured one.", "The onsets share the error of HSE06's gap. In our tests on 44 magnetic insulators of 3d metals, HSE06 missed the measured gap, mostly an edge of absorption, by 0.7 eV on average, and was usually too wide.", "Coordinates of k are in the reciprocal axes of the conventional cell.", "The remaining notes are on the crystal's structure and ground state.", "r²SCAN+rVV10 can choose the wrong magnetic order, or give one to a crystal that really has none."], "caution": "The crystal's structure or ground state is in some doubt; see the notes after the results.", "values": {"refractive_index_at_long_wavelengths": 4.17, "electronic_permittivity": 17.4, "refractive_index_at_589_nm": 3.79, "refractive_index_at_589_nm_by_polarisation": {"at 11° from c": 3.66, "along b": 3.9, "at 16° from a": 3.83}, "birefringence_at_long_wavelengths": 0.485, "birefringence_at_589_nm": 0.24, "abbe_number": null, "onset_of_direct_absorption_at_1_per_μm_eV": 0.64, "onset_above_band_gap_eV": 0.22, "onset_of_direct_absorption_at_10_per_μm_eV": 0.93, "direct_absorption_at_589_nm_per_μm": 33, "efficiency_of_an_ideal_solar_cell_0.5_μm_thick_by_direct_absorption_percent": 9.4}, "structure": {"cell": {"a": 16.421, "b": 3.719, "c": 6.177, "beta": 95.69}, "sites": [["In", "2a", 0, 0, 0], ["In", "2a", 0.4235, 0, 0.5659], ["V", "2a", 0.2086, 0, 0.1342], ["V", "2a", 0.7046, 0, 0.5551], ["Se", "2a", 0.1072, 0, 0.4066], ["Se", "2a", 0.2811, 0, 0.7769], ["Se", "2a", 0.6264, 0, 0.9084], ["Se", "2a", 0.8055, 0, 0.2813]], "relaxed_in": "r²SCAN+rVV10", "starting_structure": "a calculated one from the Alexandria database"}, "ground_state": {"method": "r²SCAN+rVV10", "program": "dft", "energy_above_hull_meV_per_atom": 126, "magnetic_order": "ferromagnetic", "kind_of_order_is_decided_in_this_method": false}, "notes_on_the_results": {"notes": ["Every transition is moved up by 0.10 eV, which makes the least direct gap 0.55 eV, as in HSE06. The band gap in HSE06 is 0.41 eV, and without phonons nothing is absorbed between the two.", "The transition across r²SCAN+rVV10's least direct gap, at the zone-boundary point k = (1, 0, 0), is weak: its Kane energy 2|p|²/m is 0.02 eV, as a mean over polarisations. The first transition at that point whose mean Kane energy is 1 eV or more lies 1.57 eV higher.", "The polarisations' onsets lie close together: their spread, from where one reaches 1 per μm to where all do, is 0.03 eV.", "Up to 8 eV, the mean ε₂, smoothed by 0.1 eV, has peaks of 12 at 1.4 eV and 14 at 4.0 eV.", "Light of 589 nm lies above the direct gap, so the index there is the real part of a complex one, which we haven't tested and which can change fast with the wavelength. The mean index doesn't rise from 656 nm to 486, where it is 3.89 and 3.58, so it has no Abbe number.", "Sunlight (AM1.5G) offers 66.9 mA/cm² above the band gap of 0.41 eV, of which a film 500 nm thick on a mirror, with no reflection at its front, absorbs 61.6 by direct transitions. With only the radiative loss of a perfect absorber with that gap, a film's efficiency would be 9.4%.", "The remaining notes are on the crystal's structure and ground state.", "The crystal's relaxation began in space group R3m with 4 atoms in the primitive cell, and didn't keep that symmetry.", "The magnetic order is undecided, since an order that lay near or below parallel spins in rougher runs has no final run on this structure.", "Calculated moments can open a gap as narrow as this crystal's in one that is really a metal, as r²SCAN's do in TaSe₂, though a real gap may also be wider."]}, "run_times": {"this_property": ["HSE06 single point with band energies, 3 runs (8 atoms, 48 k-points, spin-polarised): from 33 s to 98 s (both of those: bands at 9 k-points) on 16 vCPUs, summing to 2.8 min.", "PBEsol+U single point, 8 runs (8 atoms, 15 k-points, spin-polarised): 7 to 14 s each on 4 vCPUs (Intel Xeon), summing to 89 s.", "PBEsol+U search for the lowest filling of the orbitals (8 atoms, 15 k-points, spin-polarised, light settings): 53 s on 4 vCPUs (Intel Xeon).", "r²SCAN+rVV10 single point with independent-particle optics (8 atoms, 200 k-points, 100-point k-mesh for the optics, 106 bands, k·p interpolation between the k-points, spin-polarised): 68 s on 16 vCPUs (Intel Xeon).", "r²SCAN+rVV10 single point with independent-particle optics (8 atoms, 200 k-points, 1 k-point for the optics, 21 empty bands, spin-polarised): 36 s on 16 vCPUs (AMD EPYC).", "Together these used 81 vCPU-minutes."]}}